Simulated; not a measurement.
{"title": "Infrared bands before and after a step. Ligand exchange on a hydrogen-ended face, on Si(100)-(2×1), with one H on each dimer atom: MoOCl₄ binds at Si–H and loses Cl as HCl", "sort": "ligand exchange on a hydrogen-ended face", "process": "Steps of this sort occur in a precursor's half-cycle of atomic layer deposition. These molecules and this surface are one of many combinations that were calculated for comparison, and need not be a working process.", "equation": "Si–H* + MoOCl₄ → Si–MoOCl₃* + HCl", "notation": "A star marks what is bound to the surface.", "surface": "Si(100)-(2×1), with one H on each dimer atom", "molecules": ["MoOCl₄, tetrachlorooxomolybdenum", "HCl, hydrogen chloride"], "series": [{"series": "on several surfaces: MoOCl₄ binds at X–H and loses Cl as HCl", "what_changes": "the surface", "here": "Si(100)-(2×1), with one H on each dimer atom"}, {"series": "on Si(100)-(2×1), with one H on each dimer atom: MOCl₄ binds at Si–H and loses Cl as HCl", "what_changes": "the central atom M", "here": "Mo"}, {"series": "on Si(100)-(2×1), with one H on each dimer atom: a precursor of Mo binds at Si–H and loses Cl as HCl", "what_changes": "the rest of the precursor", "here": "MoOCl₄"}], "method": {"structures": "The slab was cut from the bulk crystal, with 7 atomic layers and an H-capped back. The lowest 2 layers and their H are held. The cell has r²SCAN+rVV10's own lattice constants. This is the flat monohydride, whereas a wafer that was last cleaned in HF is rougher and richer in H. A learned potential (or in a few steps a rule) proposed the step's product, and r²SCAN+rVV10 in our DFT code relaxed it and the surface before the step. Lower forms may exist. The periodic cell is 10.87 by 10.87 Å at 90°, with about 10 Å of vacuum along z. For this record each method relaxed all but the 32 held atoms again, in that same cell, by our quasi-Newton optimiser on VASP's forces, to 0.015 eV/Å unless a doubt says otherwise.", "dft": "Plane-wave PAW DFT in VASP 6.6.1, with a cutoff of 520 eV, a 2×2 mesh of k-points shifted from Γ by 0.5 and 0.5 of a step, Gaussian smearing of 0.01 eV, a dipole correction, and no spin unless a note says so. A value is r²SCAN+rVV10's unless it names another method.", "vibrations": "Each method's force constants are from central differences of its forces, at ±0.03 Å, or ±0.015 Å for an H on C, N, O, F or another H. Only the atoms whose positions are listed move: the added and the reacting groups, some other groups whose bond to H the step stretches, shortens or turns, and some of the atoms that hold them. The others are held in place, and atoms that a translation of the slab relates share their constants.", "bands": "A band gathers nearby modes with one assignment, and gives their summed intensity and their mean wavenumber, weighted by the intensities of r²SCAN+rVV10's modes. Another method's modes, and those with every moving H replaced by D, are matched by overlap, and left out where that is poor. Modes under 300 cm⁻¹ aren't given, nor the slab's own, nor most that are dark because like groups move out of phase. A band's coupling is the kinetic energy that the held neighbours would have as free masses, as a share of its own. It's stated from 4%, where the band is less sure, and the band is left out from 8%, or from 30% for a ligand's own motion. Some that are given still lie among the slab's own phonons, and would mix with them.", "assignments": "Our code makes the assignments, by each bond's share of the potential energy and the bends' kinetic energies. Shares are rough for bends, and for bonds in a ring or a bridge, so a name with a share under half is unsure too. “On” lists a group's bonded neighbours, and a dash says nothing of a bond's order. Symmetric and antisymmetric compare a bridge's bonds to like atoms, and otherwise the like bonds of the atom that is named first. A force constant is the Cartesian one between the bond's two atoms, along the bond, and not a valence one.", "intensities": "An intensity is the usual double-harmonic one, per mole of cells, for only the named directions of the field. The normal one is from the slope of the whole cell's dipole, so it includes the slab's screening, and is that for a field in the vacuum. That slope is found from the forces in fields of ±0.1 V/Å. The in-plane one sums both directions, from PBEsol's Born charges by perturbation theory, with no dipole correction. These are rough on so few k-points, and what their sum misses zero by is taken off the slab's own heavy atoms. No in-plane one is given for a structure with spin, a gap under 0.5 eV or Born charges that failed our checks, where a band that looks weak may be strong for a field along the surface.", "anharmonicity": "“With anharmonicity” is an estimate for stretches of H, which takes each bond as a Morse oscillator whose exponent is from DFT's forces at ±0.06 Å, with one exponent for all of a carbon's H. It's rough for hydrogen-bonded groups."}, "known_errors": ["Against 31 measured bands of groups on semiconductors, r²SCAN+rVV10's wavenumbers (with anharmonicity for stretches of H, and otherwise harmonic) are a median 0.6% off, or 12 cm⁻¹, with 12 too high. 30 are within 6%, and the worst is 7% off. Of 23 differences of 20 cm⁻¹ or more between like bands, 23 have the right sign, and their median error is 30%. That passed our marks, which were a median of 2.5%, nine in ten within 6%, four signs in five, and differences to 50%.", "Intensities weren't checked on surfaces. In 21 measured bands of 8 small gases, r²SCAN+rVV10's are a median 18% off, and lie between 0.7 and 1.6 times the measured ones, which are themselves unsure by 10 to 20%.", "On 10 structures, letting one more shell of atoms move moved the bands above 1200 cm⁻¹ by a median of under 0.1% (at most 0.9%), and moved or split the lower ones by a median 0.7% (at most 7.4%). The former's intensities of over 10 km/mol changed by a median of under 1% (at most 87%).", "On 10 structures, a cutoff of 800 eV with finer grids (or on a metal a finer k-mesh and semicore shells) moved the bands above 1200 cm⁻¹ by a median 0.4% (at most 0.9%), and moved or split the lower ones by a median 0.2% (at most 2.1%). The former's intensities of over 10 km/mol changed by a median 3% (at most 25%).", "Wavenumbers are unscaled, and are for this one structure at rest, with its periodic images moving in phase. Overtones, Fermi resonances, line widths, temperature, other conformers and sites, and coupling to groups that are held are all left out."], "before_the_step": {"moving_atoms": "Si₅H₅", "modes_given": "15 of 30", "bands": [{"assignment": "Si–H stretch of SiH on three Si", "at": "Si50 Si52 Si54 Si55 Si56", "modes": 5, "harmonic_per_cm": {"r²SCAN+rVV10": 2158, "rev-vdW-DF2": 2082, "PBEsol": 2097}, "range_per_cm": [2153, 2162], "by_field_per_cm": {"normal": 2161, "in_plane": 2154}, "with_anharmonicity_per_cm": 2077, "harmonic_with_D_per_cm": 1552, "bond_Å": {"r²SCAN+rVV10": 1.493, "rev-vdW-DF2": 1.505, "PBEsol": 1.506}, "force_constant_eV_per_Å2": 16.1}, {"assignment": "bend of SiH on three Si", "at": "Si50 Si52 Si54 Si55 Si56", "modes": 10, "harmonic_per_cm": {"r²SCAN+rVV10": 619, "rev-vdW-DF2": 592, "PBEsol": 583}, "range_per_cm": [599, 634], "harmonic_with_D_per_cm": 457, "normal_intensity_km_per_mol": {"r²SCAN+rVV10": 1.1, "rev-vdW-DF2": 1.1, "PBEsol": 0.7}}], "agreement": "rev-vdW-DF2's wavenumbers lie a mean 3.9% below r²SCAN+rVV10's. PBEsol's wavenumbers lie a mean 4.3% below r²SCAN+rVV10's.", "positions_Å": "Si50 5.94 7.65 13.69; Si52 15.80 14.10 13.69; Si54 10.36 8.66 13.69; Si55 8.66 10.36 13.69; Si56 11.38 13.08 13.69; H74 5.56 8.02 15.09; H76 16.18 13.72 15.09; H78 10.74 8.28 15.09; H79 8.28 10.74 15.09; H80 11.00 13.46 15.09"}, "after_the_step": {"moving_atoms": "MoSi₅H₄OCl₃", "modes_given": "16 of 42", "bands": [{"assignment": "Si–H stretch of SiH on three Si", "at": "Si50 Si52 Si54 Si56", "modes": 4, "harmonic_per_cm": {"r²SCAN+rVV10": 2185, "rev-vdW-DF2": 2105, "PBEsol": 2110}, "range_per_cm": [2180, 2195], "with_anharmonicity_per_cm": 2107, "harmonic_with_D_per_cm": 1572, "bond_Å": {"r²SCAN+rVV10": 1.488, "rev-vdW-DF2": 1.501, "PBEsol": 1.504}, "force_constant_eV_per_Å2": 16.5}, {"assignment": "Mo–O stretch of O on Mo", "at": "O82", "modes": 1, "harmonic_per_cm": {"r²SCAN+rVV10": 1014, "rev-vdW-DF2": 981, "PBEsol": 1001}, "harmonic_with_D_per_cm": 1014, "normal_intensity_km_per_mol": {"r²SCAN+rVV10": 0.1, "rev-vdW-DF2": 0.0, "PBEsol": 0.0}, "bond_Å": {"r²SCAN+rVV10": 1.666, "rev-vdW-DF2": 1.68, "PBEsol": 1.67}, "force_constant_eV_per_Å2": 51.8}, {"assignment": "bend of SiH on three Si", "at": "Si50 Si52 Si54 Si56", "modes": 8, "harmonic_per_cm": {"r²SCAN+rVV10": 623, "rev-vdW-DF2": 597, "PBEsol": 585}, "range_per_cm": [598, 653], "harmonic_with_D_per_cm": 458, "normal_intensity_km_per_mol": {"r²SCAN+rVV10": 0.5, "rev-vdW-DF2": 0.4, "PBEsol": 0.2}}, {"assignment": "Mo–Cl stretch of Cl on Mo", "at": "Cl85", "modes": 1, "harmonic_per_cm": {"r²SCAN+rVV10": 395, "rev-vdW-DF2": 387, "PBEsol": 398}, "harmonic_with_D_per_cm": 394, "bond_Å": {"r²SCAN+rVV10": 2.287, "rev-vdW-DF2": 2.293, "PBEsol": 2.273}, "force_constant_eV_per_Å2": 12.7}, {"assignment": "antisymmetric Mo–Cl stretch of Cl on Mo", "at": "Cl83 Cl86", "share_percent": 52, "mixed_with": "motion of the slab's own bonds (38%)", "coupling_percent": 15, "modes": 2, "harmonic_per_cm": {"r²SCAN+rVV10": 378, "rev-vdW-DF2": 370, "PBEsol": 376}, "range_per_cm": [360, 382], "harmonic_with_D_per_cm": 377, "bond_Å": {"r²SCAN+rVV10": 2.31, "rev-vdW-DF2": 2.315, "PBEsol": 2.291}, "force_constant_eV_per_Å2": 9.6}], "agreement": "rev-vdW-DF2's wavenumbers lie a mean 3.0% below r²SCAN+rVV10's. PBEsol's wavenumbers lie a mean 2.1% below r²SCAN+rVV10's.", "positions_Å": "Si50 5.92 7.65 13.69; Si52 4.90 14.11 13.70; Si54 10.37 8.67 13.71; Si55 8.67 10.38 13.75; Si56 11.40 13.08 13.69; H74 5.46 8.02 15.06; H76 5.22 13.75 15.11; H78 10.81 8.28 15.08; H80 11.07 13.47 15.09; Mo81 7.51 10.98 16.03; O82 5.89 10.96 15.64; Cl83 8.09 13.12 15.34; Cl85 8.11 11.47 18.18; Cl86 8.02 8.75 16.33"}, "difference_spectrum": {"about": "r²SCAN+rVV10's harmonic spectrum of the moving groups alone, after the step less before, for a field along the normal, with Gaussian lines 20 cm⁻¹ wide at half height. These are its largest peaks above 950 cm⁻¹ that come from the bands given, each as the km/mol of one line of the same height. A band that only shifts makes a loss beside a gain, though one of the two can be too low or too weak to be listed. Gases aren't included. Nor are any groups that were held, whose intensities can change by as much or more, as an adsorbate screens or turns them.", "peaks": [{"per_cm": 2190, "mostly": "Si–H stretch of SiH on three Si"}, {"per_cm": 2161, "mostly": "Si–H stretch of SiH on three Si"}], "held_groups": "By PBEsol's forces in fields of ±0.1 V/Å, and with each bond as a local mode, the held bonds' stretches' summed normal intensity goes from 41 to 6 km/mol for 3 Si–H."}, "notes": ["The runs after the step had spin. They started from the moments of our DFT code's search for the lowest electronic state, and r²SCAN+rVV10's held the total moment at 0 μB. No other state was tried in VASP.", "Each run's warm-up is at the atoms' fixed density, where VASP warns that the stress and forces aren't correct. Those forces aren't used."], "run_times": ["r²SCAN+rVV10 relaxation in VASP, after a rough warm-up in PBEsol, 2 runs (80 to 84 atoms): 353 to 2,595 s each on 32 vCPUs (AMD EPYC, Intel Xeon).", "r²SCAN+rVV10 force constants and dipole derivatives by finite differences in VASP, after a rough warm-up in PBEsol, 6 runs (80 to 84 atoms): 1,436 to 18,764 s each on 32 vCPUs (AMD EPYC, Intel Xeon).", "r²SCAN+rVV10 forces in two fields along the normal in VASP, after a rough warm-up in PBEsol, 2 runs (80 to 84 atoms): 317 to 3,671 s each on 32 vCPUs (AMD EPYC).", "rev-vdW-DF2 relaxation in VASP, after a rough warm-up in PBEsol, 2 runs (80 to 84 atoms): 439 to 2,355 s each on 16 vCPUs (AMD EPYC, Intel Xeon).", "rev-vdW-DF2 force constants and dipole derivatives by finite differences in VASP, after a rough warm-up in PBEsol, 3 runs (80 to 84 atoms): 1,046 to 34,141 s each on 16 vCPUs (AMD EPYC).", "rev-vdW-DF2 forces in two fields along the normal in VASP, after a rough warm-up in PBEsol, 2 runs (80 to 84 atoms): 817 to 4,708 s each on 16 vCPUs (AMD EPYC, Intel Xeon).", "PBEsol relaxation in VASP, after a rough warm-up in PBEsol, 2 runs (80 to 84 atoms): 270 to 3,068 s each on 16 vCPUs (AMD EPYC).", "PBEsol force constants and dipole derivatives by finite differences in VASP, after a rough warm-up in PBEsol, 4 runs (80 to 84 atoms): 602 to 23,592 s each on 16 vCPUs (AMD EPYC).", "PBEsol Born charges by perturbation theory in VASP, after a rough warm-up in PBEsol (80 atoms): 1,192 s on 16 vCPUs (Intel Xeon).", "PBEsol forces in two fields along the normal in VASP, after a rough warm-up in PBEsol, 2 runs (80 to 84 atoms): 228 to 1,817 s each on 16 vCPUs (AMD EPYC).", "a run of VASP, with no result as it passed its time limit: 43,204 s on 16 vCPUs (AMD EPYC).", "rev-vdW-DF2 force constants and dipole derivatives by finite differences in VASP, after a rough warm-up in PBEsol (84 atoms): 18,347 s on 32 vCPUs (AMD EPYC)."]}